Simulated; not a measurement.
{"formula": "Ba2La3Se6", "space_group": "C2/m", "property": "orbital make-up of the electronic states", "method": {"name": "r²SCAN+rVV10, with Löwdin's projections of the states", "program": "our DFT code", "known_error": "In our tests on 61 crystals, our DFT code and VASP agreed within 0.05 eV on a centre and 1 point on a share nine times in ten, but another choice of orbitals often changes a share by 10 to 60% of itself, and typically moves a centre by 0.1 eV, or by 0.3 for an early metal's d and 0.7 for a metal's p."}, "notes": ["Our DFT code projects the states on free atoms' orbitals, made orthogonal by Löwdin's method, and our own script averages over energy, so counts and shares are approximate.", "A shell's centre is the mean energy of the middle 80% of its filled states, over all its element's atoms, and its marks are the means around their 10% and 90% points. Its count includes its share of the bonds, so a formally empty shell has one too.", "Energies are from the Fermi level, and states are counted down to −12 eV, or −17 for Ba 5p, La 5d and Se 4p. A shell may have gaps between its marks, so its centre is a mean and needn't be a level. Weight in a distant band can pull a mark far out, and the centre too.", "Densities of states are of both spins, and are converged to about 5%, except beside narrow peaks and in dips. Those at the Fermi level are averaged over about 0.1 eV, so beside a steep edge they take in its tail.", "The rest of the states lies in shells that aren't named, such as most elements' outer s, or in no orbital, as between the atoms. Most metals' empty p shells aren't projected on, so their neighbours' counts and shares take in part of that weight.", "The empty d shell of Ba is projected on for the shares, and not for the counts.", "The d shells of Ba and La are wide enough to take in part of the neighbours' states, so their weight in the filled states and at the Fermi level can be too high.", "The f shell of La is empty in the free atom, so its count is mixed in from other states, and its weight in the filled states and at the Fermi level depends much on the projection.", "These states are calculated without spin–orbit coupling, which would split Ba 5p and Se 4p."], "structure": {"cell": {"a": 7.594, "b": 13.129, "c": 7.919, "beta": 108.43}, "sites": [["Ba", "4g", 0, 0.1677, 0], ["La", "2c", 0, 0, 0.5], ["La", "4h", 0, 0.3361, 0.5], ["Se", "4i", 0.2551, 0, 0.2735], ["Se", "8j", 0.2387, 0.1683, 0.7223]], "relaxed_in": "r²SCAN+rVV10", "starting_structure": "a calculated one from the Alexandria database"}, "values": {"filled_shells": {"Ba 5p": {"electrons_per_atom": 6.0, "centre_eV": -14.48, "lower_mark_eV": -15.0, "upper_mark_eV": -13.3}, "La 5d": {"electrons_per_atom": 1.9, "centre_eV": null, "lower_mark_eV": null, "upper_mark_eV": -1.3}, "La 4f": {"electrons_per_atom": 0.2, "centre_eV": -3.22, "lower_mark_eV": -4.1, "upper_mark_eV": -2.0}, "Se 4p": {"electrons_per_atom": 4.9, "centre_eV": -3.73, "lower_mark_eV": -4.6, "upper_mark_eV": -3.0}}, "states_at_the_fermi_level_per_eV_per_atom": 0.32, "mean_states_per_eV_per_atom_in_ranges_from_the_fermi_level": {"−1.5 to 0 eV": 0.061, "−0.3 to 0 eV": 0.24, "0 to 0.3 eV": 0.47, "0 to 1.5 eV": 2.28}, "shares_at_the_fermi_level_percent": {"La 5d": 56, "Ba 5d": 26, "Se 4p": 7, "La 4f": 7, "the rest": 5}, "states_at_the_fermi_level_per_eV_per_atom_of_its_element": {"Ba 5d": 0.47, "La 5d": 0.67, "La 4f": 0.078, "Se 4p": 0.039}}, "ground_state": {"method": "r²SCAN+rVV10", "program": "our DFT code", "energy_above_hull_meV_per_atom": 62, "magnetic_order": "none"}, "notes_on_the_results": {"notes": ["Part of La 5d lies far down, among the s bands, which pull its lower mark down to −11.4 eV, and can pull its centre too, which comes out at −4.33 eV, so neither is given as a value.", "Within 1.5 eV of the Fermi level the density of states, per eV and atom and averaged over about 0.1 eV, is highest (8.74) at +1.40 eV. Unaveraged, it is under 0.002, as in a gap or a very light band, from about −2.69 to −0.49 eV."]}, "run_times": {"this_property": ["Our DFT code, r²SCAN+rVV10 single point with density of states, 2 runs (11 atoms, 180 k-points, 1,089-point k-mesh for the density of states): 70 to 74 s each on 16 vCPUs (AMD EPYC).", "Of these, the runs added for the analysis of the shells (methods run: r²SCAN+rVV10) used 20 vCPU-minutes.", "Of these, the runs added for the analysis of the Fermi level (methods run: r²SCAN+rVV10) used 19 vCPU-minutes.", "A calculation may also rest on runs that weren't added for it."]}}